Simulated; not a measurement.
{"formula": "AgCu3In4Te8", "space_group": "P1", "property": "surface energy and band edges", "of": {"face": "(-2 1 1)", "terminations": ["2 Te, with AgCu3In4Te4 at 0.14 Å beneath it as cut", "2 Te, with AgCu3In4Te4 at 0.15 Å beneath it as cut"]}, "method": {"name": "r²SCAN+rVV10 on a slab", "program": "dft", "known_error": "In our r²SCAN tests on ten faces, ionisation energies were 0.8 eV too low on average and up to 1.7 (MgO and ZnO), and seven faces' affinities 0.4 eV off on average and up to 1.2; the surface energy is untested."}, "notes": ["The slab's two sides differ, so its energy and stress are their means, and any pair of numbers is in the order of the terminations.", "The slab is bare and stoichiometric. A learned potential (PET-OMat) chose its cut and starting positions, from which r²SCAN+rVV10 relaxed it, with its middle held. A reconstruction may have been missed.", "The remaining notes are on the crystal's structure and ground state.", "The ground state's two gaps alone don't show whether spin–orbit coupling has inverted the bands.", "r²SCAN+rVV10 puts Cu's and Ag's filled d levels too high, so such a compound's gap is typically 0.6 to 1.1 eV too narrow, and can close.", "With spin–orbit coupling a gap in r²SCAN+rVV10 is usually too narrow, unless the bands are inverted, so it needn't be nearer the real one than the gap without."], "caution": "Some of these results are doubtful; see the notes after them.", "values": {"mean_surface_energy_J_per_m2": 0.48, "ionisation_energy_eV": [4.86, 4.86], "electron_affinity_eV": [4.4, 4.39], "mean_tensile_surface_stress_averaged_over_directions_N_per_m": 0.4, "outer_atoms_move_out_from_slab_middle_A": [{"Te": 0.04}, {"Te": {"least": -0.01, "greatest": 0.35}}]}, "structure": {"cell": {"a": 6.255, "b": 7.669, "c": 11.719, "alpha": 77.33, "beta": 74.52, "gamma": 65.94}, "sites": [["Ag", "1a", 0, 0, 0], ["Cu", "1a", -0.002, 0.5024, 0.4978], ["Cu", "1a", 0.7463, 0.1274, 0.3798], ["Cu", "1a", 0.7517, 0.6254, 0.8675], ["In", "1a", 0.2471, 0.3764, 0.1273], ["In", "1a", 0.2506, 0.8768, 0.6197], ["In", "1a", 0.5002, 0.2561, 0.7444], ["In", "1a", 0.4981, 0.7466, 0.2529], ["Te", "1a", 0.0875, 0.813, 0.4357], ["Te", "1a", 0.1013, 0.3305, 0.9322], ["Te", "1a", 0.3682, 0.2085, 0.5452], ["Te", "1a", 0.4005, 0.6872, 0.0475], ["Te", "1a", 0.6386, 0.064, 0.1994], ["Te", "1a", 0.6573, 0.5658, 0.6828], ["Te", "1a", 0.8674, 0.9218, 0.8163], ["Te", "1a", 0.8731, 0.4206, 0.3301]], "relaxed_in": "r²SCAN+rVV10", "starting_structure": "a calculated one from the Materials Project", "slab": {"atoms": 128, "thickness_A": 17.7, "surface_cell": {"a": 12.52, "b": 18.78, "gamma": 70.6}}}, "ground_state": {"method": "r²SCAN+rVV10", "program": "dft", "energy_above_hull_meV_per_atom": 2, "magnetic_order": "none"}, "notes_on_the_results": {"notes": ["HSE06 wasn't run on this slab, and so gives no band edges, but it gives the crystal a gap of 1.00 eV.", "The cut breaks 3.6 In–Te (2.80 to 2.83 Å), 2.7 Cu–Te (2.56 to 2.58 Å) and 0.9 Ag–Te (2.75 to 2.76 Å) bonds per nm², for the two new faces together.", "The values leave out spin–orbit coupling, which takes the crystal's gap from 0.46 to 0.28 eV, and can move both band edges. If it inverts the bands, the real face may have states that cross the gap.", "Another cut of this face gives 0.54 J/m², as the mean of its two sides."]}, "run_times": {"this_property": ["The learned potential PET-OMat, first guess at the structure, which DFT may not use (16 atoms): 7 s on 4 vCPUs (AMD EPYC).", "The learned potential PET-OMat, screening and relaxations of candidate slabs, 5 runs (at most 128 atoms): from 87 s (1 face) to 6.0 min (20 faces) on 16 vCPUs (AMD EPYC), summing to 13 min.", "r²SCAN+rVV10 single point, 31 runs: from 21 s (16 atoms, 80 k-points) to 12 min (128 atoms, 15 k-points, cell with vacuum) on 16 vCPUs, summing to 1.7 h.", "r²SCAN+rVV10 single point, 2 runs (16 atoms): 85 s (64 k-points) and 2.5 min (96 k-points) on 4 vCPUs (Intel Xeon).", "r²SCAN+rVV10 relaxation in a fixed cell, 8 runs (cell with vacuum): from 73 s (48 atoms, 6 k-points, 5 steps) to 6.7 min (128 atoms, 4 k-points, 7 steps) on 16 vCPUs (AMD EPYC), summing to 27 min.", "r²SCAN+rVV10 single point with band energies, 6 runs: from 15 s (16 atoms, 40 k-points, bands at 1 k-point) to 11 min (128 atoms, 6 k-points, bands at 10 k-points, cell with vacuum) on 16 vCPUs (AMD EPYC), summing to 33 min.", "HSE06 single point with band energies (16 atoms, 32 k-points, bands at 3 k-points): 53 s on 32 vCPUs (AMD EPYC).", "HSE06 single point (16 atoms, 32 k-points): 6.6 min on 32 vCPUs (AMD EPYC).", "HSE06 single point, 2 runs (48 atoms, 6 k-points, cell with vacuum): 9.2 to 15 min each on 16 vCPUs.", "Together these used 58 vCPU-hours.", "These runs were for 8 cuts of its faces together."]}}